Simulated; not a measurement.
{"material": "amorphous Bi₆₁Zr₃₁Ba₈ oxide", "family": "optical oxide films and glasses", "design": {"base": "Bi", "second": "Zr", "second_percent": 31, "third": "Ba", "third_percent": 8, "fourth": null, "fourth_percent": 0}, "nominal_atomic_percent": {"Ba": 3.06, "Bi": 23.33, "O": 61.76, "Zr": 11.85}, "method": "One cell of this glass, which learned potentials quenched from the melt and DFT then relaxed. One cell's values scatter about the glass's. Springs kept the hot anions from pairing. So fast a quench leaves more disorder than a real glass has, and the composition may really crystallise or unmix. VASP then calculated the cells in r²SCAN+rVV10 at one k-point, without spin. A learned potential proposes how the ions follow a strain or a field, and directions in which it slides are pinned. That can leave one cell's modulus a fifth too high. The moduli are Voigt's averages, an upper bound. Neighbours are counted within 1.32 times the cation's usual distance to its three nearest anions, and their means are over the cations. The mean bond length averages each kind of bond's median. The formation energy is from the elements' crystals and molecules, with no correction. The electrons' responses are plain r²SCAN's. The spectrum is of independent electrons on a finer mesh, with the empty bands raised by HSE06's shift. Tauc's line is fitted where α is 30,000 to 200,000 per cm, and no gap is given where it ends well below the cells' lowest transitions. The index is at 633 nm, from ε∞ in a finite field, with that spectrum's dispersion.", "check_against_measurements": {"summary": "Against measurements on dense films and bulk glasses of oxides and oxynitrides, this method's mean error, and its root-mean-square error in a change, were: density 1% low and 5% (45 cases); Young's modulus 18% low and 21% (29 cases); index 1% high and 3% (34 cases); dielectric constant κ 3% low and 37% (76 cases); Tauc gap 13% low and 23% (31 cases, and 1 with no value). Over amorphous materials of all sorts, they were 1% high and 2% for 50 bond lengths, and 1% high and 13% for 53 coordination numbers. No formation energy or thermal conductivity was compared.", "properties": {"density": {"bar": "met", "least_change_taken_as_resolved": "12%"}, "Young's modulus": {"bar": "missed, with an error in a change of 21% (23% among films), against a bar of 11% and 64% for predicting no change", "least_change_taken_as_resolved": "26%"}, "refractive index": {"bar": "missed, with an error in a change of 4.1% among films, against a bar of 3.5% and 19% for predicting no change", "least_change_taken_as_resolved": "7%"}, "dielectric constant κ": {"bar": "missed, with an error in a change of 37% (45% among films), against a bar of 15% and 90% for predicting no change", "least_change_taken_as_resolved": "57%"}, "Tauc gap": {"bar": "missed, with an error in a change of 23%, against a bar of 9% and 39% for predicting no change", "least_change_taken_as_resolved": "26%"}, "mean bond length": {"bar": "missed, with an error in a change of 2.7% among films, against a bar of 2% and 22% for predicting no change", "least_change_taken_as_resolved": "4%"}, "mean coordination number": {"bar": "missed, with an error in a change of 13% (15% among films), against a bar of 10% and 69% for predicting no change", "least_change_taken_as_resolved": "17%"}}}, "known_limit": "In the comparison with measurements, five of nine films with much La or Zr had a calculated κ of 1.6 to 1.8 times the measured one, though two of LaLuO₃ had a third too little. So a rise in κ that comes from adding either may not be real.", "atoms_in_the_cell": {"Ba": 3, "Bi": 24, "O": 63, "Zr": 12}, "density_g_per_cm3": 7.239, "youngs_modulus_gpa": 55.608, "mean_coordination": 5.436, "mean_bond_length_angstrom": 2.265, "formation_energy_ev_per_atom": -2.231, "bulk_modulus_gpa": 40.003, "shear_modulus_gpa": 21.922, "failures": [], "structure_from_the_learned_potential": {"cubic_cell_side_angstrom": 12.17, "positions_angstrom": {"Ba": [[10.842, 2.033, 6.88], [6.662, 7.704, 4.384], [7.775, 2.776, 9.507]], "Bi": [[8.012, 11.581, 4.018], [2.035, 6.19, 11.318], [10.718, 8.409, 4.03], [0.876, 11.959, 9.286], [4.262, 3.916, 3.806], [10.056, 6.303, 7.065], [8.034, 5.234, 2.234], [9.59, 6.405, 10.484], [8.92, 9.533, 6.868], [11.632, 2.538, 10.729], [2.471, 8.964, 4.099], [0.615, 5.528, 4.524], [7.004, 3.975, 6.114], [2.807, 10.559, 0.708], [6.04, 11.252, 1.332], [11.969, 9.132, 10.948], [5.078, 7.752, 0.308], [7.069, 9.367, 9.798], [8.981, 2.287, 0.743], [0.939, 8.053, 7.686], [4.412, 0.248, 10.155], [11.007, 11.483, 1.631], [0.741, 11.459, 5.326], [0.8, 2.579, 3.049]], "O": [[12.039, 6.255, 8.471], [7.544, 5.121, 7.872], [2.209, 0.842, 5.527], [9.836, 8.106, 11.694], [6.05, 5.574, 1.686], [10.771, 0.95, 0.016], [8.087, 1.074, 11.497], [0.284, 10.302, 0.364], [2.155, 4.589, 9.82], [7.0, 9.382, 11.971], [4.558, 2.209, 5.182], [9.532, 10.783, 0.208], [6.932, 9.935, 6.21], [3.489, 8.718, 7.769], [11.809, 3.476, 8.695], [10.329, 1.303, 9.491], [2.275, 7.352, 9.624], [1.628, 10.041, 9.8], [0.095, 11.811, 7.324], [5.897, 7.518, 7.458], [4.629, 3.142, 1.531], [9.779, 10.112, 4.981], [9.915, 3.544, 11.327], [4.17, 10.511, 11.186], [11.713, 4.335, 3.197], [4.449, 5.418, 8.141], [8.735, 7.662, 5.973], [4.415, 8.653, 5.349], [10.207, 9.504, 2.261], [2.657, 0.524, 11.431], [9.513, 7.557, 8.686], [5.758, 4.48, 10.117], [8.062, 11.218, 9.573], [4.518, 11.79, 6.005], [0.344, 9.39, 3.746], [7.552, 6.582, 10.559], [11.446, 7.731, 6.219], [3.011, 8.315, 11.961], [7.327, 3.629, 0.137], [3.043, 0.16, 8.514], [9.167, 0.363, 2.589], [5.007, 2.197, 8.347], [2.02, 6.438, 6.749], [5.255, 10.31, 8.876], [7.483, 10.051, 2.583], [1.344, 2.75, 1.049], [8.475, 2.695, 6.679], [5.906, 12.139, 3.36], [3.98, 5.749, 11.958], [2.624, 3.154, 7.637], [4.077, 2.823, 11.197], [1.846, 9.785, 5.956], [0.122, 4.316, 6.123], [8.29, 7.323, 2.14], [4.012, 0.156, 1.539], [7.666, 5.121, 4.339], [2.121, 4.156, 3.896], [2.941, 1.873, 3.0], [11.133, 10.743, 9.938], [2.711, 10.984, 3.617], [4.557, 5.8, 5.092], [5.176, 7.81, 10.242], [4.678, 9.645, 1.667]], "Zr": [[4.977, 10.012, 6.797], [9.53, 11.968, 10.675], [3.606, 1.488, 6.915], [3.173, 1.917, 0.762], [3.518, 9.011, 9.784], [3.961, 0.386, 3.953], [8.698, 8.994, 1.033], [6.237, 6.207, 8.995], [1.038, 4.643, 7.988], [4.089, 6.863, 6.695], [3.992, 3.722, 9.271], [5.461, 4.247, 0.094]]}}, "structure_relaxed_by_dft": {"cubic_cell_side_angstrom": 11.998, "positions_angstrom": {"Ba": [[10.811, 1.961, 6.63], [6.597, 7.675, 4.293], [7.638, 2.486, 9.256]], "Bi": [[7.883, 11.517, 4.031], [1.97, 6.042, 11.257], [10.566, 8.194, 3.95], [0.788, 11.744, 9.09], [4.337, 4.116, 3.671], [9.923, 6.11, 6.921], [7.911, 5.09, 2.237], [9.566, 6.205, 10.35], [8.938, 9.406, 6.811], [11.502, 2.579, 10.498], [2.617, 8.723, 3.995], [0.9, 5.71, 4.492], [6.86, 3.773, 6.053], [2.724, 10.377, 0.821], [5.99, 11.13, 1.304], [11.818, 8.904, 10.837], [5.081, 7.61, 0.402], [6.997, 9.235, 9.647], [8.982, 2.229, 0.797], [0.927, 8.058, 7.598], [4.303, 0.258, 10.043], [10.911, 11.34, 1.638], [0.7, 11.131, 5.111], [0.539, 2.923, 2.827]], "O": [[11.775, 6.216, 8.406], [7.533, 4.884, 7.802], [2.036, 0.805, 5.478], [9.736, 8.006, 11.505], [5.855, 5.451, 1.799], [10.74, 0.935, 11.963], [8.007, 1.049, 11.393], [0.313, 10.206, 0.337], [2.083, 4.465, 9.735], [6.892, 9.266, 11.819], [4.279, 2.235, 4.898], [9.404, 10.667, 0.233], [6.921, 9.92, 6.212], [3.482, 8.644, 7.716], [11.554, 3.485, 8.45], [10.238, 1.234, 9.283], [2.243, 7.216, 9.541], [1.625, 9.878, 9.672], [11.994, 11.421, 7.139], [5.952, 7.396, 7.448], [4.295, 3.069, 1.611], [9.768, 10.015, 4.906], [9.734, 3.561, 11.092], [4.118, 10.362, 11.144], [11.605, 4.916, 3.034], [4.479, 5.321, 8.074], [8.693, 7.573, 5.806], [4.454, 8.64, 5.346], [10.144, 9.355, 2.197], [2.448, 0.471, 11.267], [9.194, 7.325, 8.531], [5.742, 4.294, 10.057], [7.911, 11.156, 9.386], [4.464, 11.72, 5.871], [0.466, 9.036, 3.572], [7.507, 6.336, 10.599], [11.374, 7.536, 6.067], [2.963, 8.164, 11.897], [7.152, 3.456, 0.537], [2.958, 0.15, 8.358], [9.04, 0.465, 2.542], [4.951, 2.139, 8.177], [2.036, 6.38, 6.8], [5.191, 10.225, 8.841], [7.425, 9.946, 2.611], [1.15, 3.038, 0.81], [8.374, 2.456, 6.432], [5.832, 0.079, 3.316], [3.945, 5.623, 11.834], [2.565, 3.14, 7.534], [3.999, 2.687, 11.056], [1.819, 9.474, 5.85], [0.248, 4.326, 5.933], [8.123, 7.213, 2.088], [3.975, 0.211, 1.509], [7.48, 4.989, 4.361], [2.185, 4.206, 3.571], [2.275, 1.498, 2.733], [10.918, 10.438, 9.734], [2.684, 10.782, 3.616], [4.317, 5.963, 4.959], [5.171, 7.666, 10.148], [4.652, 9.486, 1.773]], "Zr": [[4.957, 10.015, 6.741], [9.437, 11.769, 10.499], [3.482, 1.47, 6.735], [2.853, 1.88, 0.723], [3.489, 8.862, 9.752], [3.796, 0.483, 3.743], [8.596, 8.865, 1.023], [6.297, 6.036, 8.957], [1.034, 4.652, 7.861], [4.1, 6.849, 6.727], [3.943, 3.646, 9.148], [5.319, 4.075, 0.171]]}}, "run_times": ["melt and quench on the learned potential PET-MAD-S 1.6 (with VASP's single points, to correct its pressure), 6 runs (97 to 102 atoms): 8,204 to 10,113 s each on 4 vCPUs (AMD EPYC).", "r²SCAN+rVV10 relaxation in VASP, 6 runs (97 to 102 atoms): 480 to 3,542 s each on 16 vCPUs (AMD EPYC, Intel Xeon).", "r²SCAN response to a field in VASP, 2 runs (97 to 102 atoms): 2,500 to 3,489 s each on 16 vCPUs (AMD EPYC, Intel Xeon).", "r²SCAN+rVV10 force constants in VASP (102 atoms): 774 s on 16 vCPUs (AMD EPYC).", "r²SCAN+rVV10 elastic constants in VASP, 6 runs (97 to 102 atoms): 1,030 to 1,699 s each on 16 vCPUs (AMD EPYC, Intel Xeon).", "HSE06 levels in VASP, 4 runs (97 to 102 atoms): 222 to 403 s each on 16 vCPUs (AMD EPYC, Intel Xeon).", "r²SCAN optical spectrum in VASP, 4 runs (97 to 102 atoms): 557 to 1,676 s each on 16 vCPUs (AMD EPYC, Intel Xeon).", "r²SCAN response to a field in VASP, with no result, 2 runs: 3,245 to 5,184 s each on 16 vCPUs (AMD EPYC, Intel Xeon).", "a step, with no result: 3,471 s on 16 vCPUs (AMD EPYC)."]}